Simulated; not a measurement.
{"formula": "PbEr2Se4", "space_group": "Pnma", "property": "effective masses", "method": {"name": "r²SCAN+rVV10 without spin–orbit coupling or phonons, as the bare bands' conductivity masses, averaged over each edge's carriers at 300 K", "program": "Our DFT code and BoltzTraP2 26.3.1", "known_error": "Without spin–orbit coupling, masses in compounds of Tl, Pb, Bi, Po or At can be far off, and in our tests on two lead chalcogenides were about four times the measured ones or more."}, "notes": ["A carrier's mass is the harmonic mean over directions.", "The distance to the next band is the least at one k-point, among the states within 0.1 eV of the edge.", "Spin–orbit coupling on its heavy atoms can change the masses markedly.", "Real 4f levels, which are left out, can lie within the gap, and then take the place of a band edge.", "The remaining notes are on the crystal's structure and ground state.", "Er is calculated as trivalent, with its 4f electrons held in the core, so their moment and levels are left out. Its PAW file is pslibrary's, regenerated with an added f projector that was set by agreement with VASP.", "The gap in r²SCAN+rVV10 is usually too narrow, but the 4f levels that are left out, above all Pr's and Tb's, can really lie inside a wide gap, and make the real one narrower still.", "With spin–orbit coupling a gap in r²SCAN+rVV10 is usually too narrow, so it needn't be nearer the real one than the gap without.", "The ground state's values with spin–orbit coupling are our DFT code's without it, plus the changes that VASP finds in r²SCAN, since our DFT code can't add it with our PAW files that hold 4f electrons in the core."], "caution": "The crystal's structure or ground state is in some doubt; see the notes after the results.", "structure": {"cell": {"a": 12.437, "b": 4.065, "c": 14.839}, "sites": [["Pb", "4c", 0.2216, 0.25, 0.1682], ["Er", "4c", 0.0588, 0.25, 0.3921], ["Er", "4c", 0.0826, 0.25, 0.9019], ["Se", "4c", 0.0917, 0.25, 0.5775], ["Se", "4c", 0.2936, 0.25, 0.8306], ["Se", "4c", 0.3707, 0.25, 0.5285], ["Se", "4c", 0.4812, 0.25, 0.2867]], "relaxed_in": "r²SCAN+rVV10", "starting_structure": "a calculated one from the Materials Project"}, "values": {"electron_mass_mₑ": 1.3, "electron_masses_by_direction_mₑ": {"along b": 0.88, "along c": 1.6, "along a": 1.9}, "electron_density_of_states_mass_mₑ": 3.1, "effective_density_of_conduction_states_at_300_K_per_cm3": 1.4e+20, "conduction_bottom_at": "Γ", "distance_to_the_next_conduction_band_eV": 0.0, "hole_mass_mₑ": 1.0, "hole_masses_by_direction_mₑ": {"along c": 0.65, "along a": 1.1, "along b": 2.0}, "hole_density_of_states_mass_mₑ": 1.4, "effective_density_of_valence_states_at_300_K_per_cm3": 4.1e+19, "valence_top_at": "Γ", "distance_to_the_next_valence_band_eV": 0.06}, "ground_state": {"method": "r²SCAN+rVV10", "program": "our DFT code", "energy_above_hull_meV_per_atom": 8, "magnetic_order_without_4f_moments": "none"}, "notes_on_the_results": {"notes": ["The remaining notes are on the crystal's structure and ground state.", "Learned potentials relaxed some other structures of this formula and put them higher, and DFT didn't calculate them, so one may still be lower.", "The ground state's band edges weren't searched for again with spin–orbit coupling, so its gap with that may be too wide."]}, "run_times": {"this_property": ["Our DFT code, r²SCAN+rVV10 single point with band energies, 6 runs (28 atoms, 12 k-points): from 19 s (bands at 24 k-points) to 2.8 min (bands at 320 k-points) on 16 vCPUs (AMD EPYC), summing to 11 min.", "Our DFT code, r²SCAN+rVV10 single point with band energies (28 atoms, 12 k-points, bands at 1 k-point): 26 s on 4 vCPUs (AMD EPYC).", "BoltzTraP2, band interpolation and Boltzmann transport (28 atoms, 14 bands, 637 irreducible k-points): 14 s on 4 vCPUs (AMD EPYC).", "Together these used 3.0 vCPU-hours."]}}